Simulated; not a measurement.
{"formula": "Cd2InPaO6", "space_group": "R3", "property": "spin–orbit splittings at the band edges", "method": {"name": "r²SCAN with spin–orbit coupling", "program": "dft", "known_error": "In our tests on 11 semiconductors with no atom heavier than tellurium, r²SCAN's split-off energies were typically 5% under the measured ones (in Carrier and Wei, arXiv:cond-mat/0403409), while its gaps are usually too narrow, and its spin splittings have had only one test against measurement (Sakano et al., arXiv:1205.3005)."}, "notes": ["The bands, and so the gap, were made self-consistent with spin–orbit coupling, with no atom moved.", "Coordinates of k are in the reciprocal axes of the conventional cell.", "The remaining notes are on the crystal's structure and ground state.", "Few compounds of Pa have been made, so a missing competing phase is likelier than usual.", "Where empty 5f levels set the gap, that in r²SCAN can be far narrower than a hybrid functional's, and we haven't tested it against measurement.", "With spin–orbit coupling a gap in r²SCAN is usually too narrow, so it needn't be nearer the real one than the gap without."], "structure": {"cell": {"a": 5.678, "c": 14.945}, "sites": [["Cd", "3a", 0, 0, 0], ["Cd", "3a", 0, 0, 0.4992], ["In", "3a", 0, 0, 0.7191], ["Pa", "3a", 0, 0, 0.2185], ["O", "9b", 0.051, 0.6977, 0.2912], ["O", "9b", 0.0525, 0.3516, 0.7909]], "relaxed_in": "r²SCAN", "starting_structure": "a calculated one from the Alexandria database"}, "values": {"r²SCAN_gap_without_the_coupling_eV": 2.57, "r²SCAN_gap_with_the_coupling_eV": 2.46, "valence_top_at": "near k = (0.45, 0.04, 0.5)", "conduction_bottom_at": "Γ", "valence_spin_splitting_meV": 22, "valence_spin_splitting_coefficient_α_eV_Å": 0.19, "conduction_spin_splitting_meV": 0, "conduction_spin_splitting_coefficient_α_eV_Å": "under 0.05"}, "ground_state": {"method": "r²SCAN", "program": "dft", "energy_above_hull_meV_per_atom": 52, "magnetic_order": "none"}, "notes_on_the_results": {"notes": ["Without the coupling, neither edge is a threefold level that lies clear of the other bands, so no split-off energy is given.", "Spins at the valence edge: the band's two branches lie 22 meV apart. The edge lies 0.061 Å⁻¹ from the zone-boundary point k = (0.5, 0, 0.5), where time reversal makes them meet, and 5.9 meV higher than the band there. Near that point they part by 2αk, with a linear coefficient α of 0.19 eV Å roughly along [2 −1 0], 0.10 roughly along [1 0 −2], and next to nothing at right angles to both. The spins point towards the point or away from it, in a radial pattern, one way where k lies roughly along [2 3 0] and the other way where it lies across that. Their component along any one axis makes up at most 81% of their squared length, with each direction of k weighted by its splitting squared. The points that are equivalent to it, or nearly, have other axes, and over them all the share is 40%. Rashba's pattern makes up 1% of the spins' squared length, with the same weights.", "Spins at the conduction edge: the band's two branches lie within 1 meV of each other. Near Γ they have no splitting that is linear in k, or one with a coefficient under 0.05 eV Å. The fit gives about 0.029, which is too small to be resolved here."]}, "run_times": {"this_property": ["r²SCAN+SOC single point with band energies (10 atoms, 4×4×4 k-mesh, with a search for the band edges over many further k-points): 32 s on 16 vCPUs (Intel Xeon)."]}}